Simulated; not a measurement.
{"formula": "BaLuCuTe2Se", "space_group": "Cmcm", "property": "electric field gradients and quadrupole couplings", "method": {"name": "r²SCAN+rVV10", "program": "dft", "known_error": "In our tests on 74 crystals, 83 quadrupole couplings of various elements lay typically 10% from the measured ones, and within 25% four times in five, though small ones can be far off."}, "notes": ["The gradients are for atoms at rest. Vzz is the tensor's principal value of largest size. A coupling is the size of eQVzz/h, for the isotope's tabulated quadrupole moment Q (Stone, IAEA, INDC(NDS)-0833, 2021).", "Spin–orbit coupling is left out, which can move the gradients at and beside Lu and Te. In our tests it moved some heavy elements' by next to nothing, and Bi's in Bi₂Se₃ by over half.", "The remaining notes are on the crystal's structure and ground state.", "r²SCAN+rVV10 puts Cu's and Ag's filled d levels too high, so such a compound's gap is typically 0.6 to 1.1 eV too narrow, and can close.", "With spin–orbit coupling a gap in r²SCAN+rVV10 is usually too narrow, so it needn't be nearer the real one than the gap without."], "structure": {"cell": {"a": 4.284, "b": 14.624, "c": 10.709}, "sites": [["Ba", "4c", 0, 0.2677, 0.25], ["Lu", "4a", 0, 0, 0], ["Cu", "4c", 0, 0.5285, 0.25], ["Te", "8f", 0, 0.3618, 0.5574], ["Se", "4c", 0, 0.9386, 0.25]], "relaxed_in": "r²SCAN+rVV10", "starting_structure": "a calculated one from the Open Quantum Materials Database"}, "values": {"sites": {"Ba": {"Vzz_1e21_V_per_m2": 1.29, "asymmetry": 0.13, "isotope": "137Ba", "quadrupole_coupling_size_MHz": 7.35, "highest_NQR_line_MHz": 3.68}, "Lu": {"Vzz_1e21_V_per_m2": -1.73, "asymmetry": 0.11, "isotope": "175Lu", "quadrupole_coupling_size_MHz": 146, "highest_NQR_line_MHz": 31.3}, "Cu": {"Vzz_1e21_V_per_m2": 0.29, "asymmetry": 0.17, "Vzz_axis": "along b", "isotope": "63Cu", "quadrupole_coupling_size_MHz": 1.52, "highest_NQR_line_MHz": 0.764}, "Te": {"Vzz_1e21_V_per_m2": 9.49, "asymmetry": 0.03}, "Se": {"Vzz_1e21_V_per_m2": 8.72, "asymmetry": 0.43}}}, "ground_state": {"method": "r²SCAN+rVV10", "program": "dft", "energy_above_hull_meV_per_atom": 1, "magnetic_order": "none"}, "notes_on_the_results": {"notes": ["By Löwdin's projections, Cu's d orbitals hold 9.82 electrons, and dxy + dx²−y² − (dxz + dyz)/2 − dz² is −0.01, with z along the axis of Vzz. These counts move charge from anions to cations, so they compare only between sites with like neighbours, and to about 0.03 electron. A positive imbalance makes Vzz more positive, but uneven p orbitals, which aren't counted, often outweigh it."]}, "run_times": {"this_property": ["r²SCAN+rVV10 single point with electric field gradients (12 atoms, 120 k-points): 64 s on 4 vCPUs (Intel Xeon).", "r²SCAN+rVV10 single point (12 atoms, 120 k-points): 1.7 min on 4 vCPUs (Intel Xeon).", "Together these used 11 vCPU-minutes."]}}